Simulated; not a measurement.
{"formula": "Ca3CuRhO6", "space_group": "C2/c", "property": "a calculation that gave no result", "of": {"calculation": "magnetocrystalline anisotropy", "settings": {"functional": "r2SCAN", "self-consistent": false}}, "method": {"name": "magnetocrystalline anisotropy, for the crystal as relaxed in r²SCAN", "program": "dft"}, "notes": ["The remaining notes are on the crystal's structure and ground state.", "r²SCAN binds monovalent Cu in oxides too weakly against divalent Cu and the metal, by about 0.1 eV for each Cu atom in our test against measurement. So it makes Cu₂O unstable against CuO and Cu, though the real one is stable.", "r²SCAN can choose the wrong magnetic order, or give one to a crystal that really has none."], "caution": "The crystal's structure or ground state is in some doubt; see the notes after the results.", "structure": {"cell": {"a": 8.926, "b": 9.236, "c": 6.452, "beta": 90.75}, "sites": [["Ca", "4e", 0, 0.1014, 0.25], ["Ca", "8f", 0.1891, 0.4242, 0.3769], ["Cu", "4e", 0, 0.6881, 0.25], ["Rh", "4c", 0.25, 0.25, 0], ["O", "8f", 0.0537, 0.3461, 0.0433], ["O", "8f", 0.1421, 0.0685, 0.9338], ["O", "8f", 0.2153, 0.317, 0.7051]], "relaxed_in": "r²SCAN", "starting_structure": "a measured one from the Crystallography Open Database"}, "ground_state": {"method": "r²SCAN", "program": "dft", "energy_above_hull_meV_per_atom": 20, "magnetic_order": "ferrimagnetic"}, "notes_on_the_results": {"notes": ["The anisotropy is not settled, since second variation couldn't be solved, and self-consistent runs alone aren't made for an order of so low a symmetry. The finest k-mesh has 54 points, with a smearing of 0.05 eV.", "The remaining notes are on the crystal's structure and ground state.", "Without a U, the gap in r²SCAN of a compound with moments on an open d shell can be several times too narrow.", "The ground state leaves out spin–orbit coupling, which is strong on Rh, and can change or remove the moments, and with them the order and any gap."]}, "run_times": {"this_calculation": ["r²SCAN single point with force-theorem magnetic anisotropy, stopped by an error (22 atoms, 54 k-points, spin-polarised): 34 s on 16 vCPUs (AMD EPYC).", "r²SCAN single point (22 atoms, 54 k-points, spin-polarised): 17 s on 16 vCPUs (AMD EPYC).", "pymatgen, Ewald sums of magnetic dipoles: 1 s on 4 vCPUs (AMD EPYC).", "Together these used 14 vCPU-minutes."]}}